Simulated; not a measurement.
{"material": "amorphous Zn₀.₉Sr₀.₁O₁ on GaN", "family": "amorphous insulators on GaN and silicon carbide", "design": {"channel": "GaN", "host": "Zn", "guest": "Sr", "share": 0.1, "nitrogen": 0}, "what": "one periodic stack of amorphous Zn₀.₉Sr₀.₁O₁ and GaN(0001), with two interfaces", "formula": "Ga120Sr7Zn64H18N120O80", "method": "Quenched from the melt with the learned potential PET-MAD, and partly relaxed in r²SCAN with the channel's inner planes held. The barriers use this stack's line-up, HSE06 edges for the channel, and dielectric-dependent PBE0 edges for the vibrating glass. The channel is two mirrored halves, whose backs are capped with hydrogen and face each other across a gap.", "check_against_measurements": {"summary": "Barriers for holes were compared with 18 photoemission values from three groups, mostly of simple oxides on GaN. A change of insulator within one group's values was 0.63 eV off, against 1.03 eV for predicting no change, but among the metal oxides alone it was hardly better than predicting no change. Barriers for electrons failed the same check (1.6 eV off, no better than no change), and oxynitrides, the interface's own dipole and the other properties are unchecked.", "properties": {"barrier for holes": {"bar": "missed, with an error in a change of 0.63 eV, where 0.5 was allowed and predicting no change gives 1.03", "least_change_taken_as_resolved": "0.65 eV"}}, "failed": {"barrier for electrons": "an error in a change of 1.63 eV, against a bar of 0.50 and 1.60 for predicting no change"}}, "known_limit": "Against 12 measured cases on GaN and SiC, ten of this method's conduction edges were within about 0.8 eV, as often high as low. MgO's was about 3 eV too low, and that of an oxide of Al and Ti 1.5 eV too high. So a change in the barrier for electrons between insulators was no better than predicting none.", "caveats": ["By our own rule, a cell is partly crystallised if its cations' strongest Bragg peak is over half a perfect crystal's. Glassy ones have 0.15 to 0.4 of it, and some lie between.", "The hybrid's gaps of these glasses can miss those of real films by about 2 eV either way. Silica's is 9.9 eV against a measured 8.9 (Afanas'ev and Stesmans, 2000), and MgO's barriers on GaN are 2.3 eV for holes and 0.1 for electrons, against a measured 1.2 and 2.8 (Supardan and colleagues, 2019)."], "against_photoemission": "This very pair wasn't compared. In the check's ZnO on GaN, the barrier for holes is 0.71 eV below one group's measured value. This design may miss by another amount.", "quench_ps": 14.1, "partly_crystallised": false, "strongest_bragg_peak_of_the_cations": 0.292, "barriers_ev": {"electrons": -0.068, "holes": 0.132}, "r2scan_gap_at_one_k_point_ev": 1.154, "largest_force_left_ev_angstrom": 0.247, "structure_from_learned_potential": {"lattice_angstrom": [[9.567, 5.524, 0.0], [-9.567, 5.524, 0.0], [0.0, 0.0, 49.505]], "sites_fractional": [["Ga", 0.9981, 0.5009, 0.5686], ["Ga", 0.1646, 0.8337, 0.5659], ["Ga", 0.9987, 0.0014, 0.5661], ["Ga", 0.1661, 0.3338, 0.5691], ["Ga", 0.3274, 0.6634, 0.5688], ["Ga", 0.3294, 0.1668, 0.5655], ["Ga", 0.4974, 0.5026, 0.5659], ["Ga", 0.6653, 0.8361, 0.5649], ["Ga", 0.4982, 0.0014, 0.5654], ["Ga", 0.6635, 0.3339, 0.5653], ["Ga", 0.8327, 0.6668, 0.5649], ["Ga", 0.8337, 0.1707, 0.5663], ["N", 0.1632, 0.6654, 0.5545], ["N", 0.3318, 0.0012, 0.5534], ["N", 0.1639, 0.1685, 0.554], ["N", 0.3288, 0.4993, 0.5544], ["N", 0.4951, 0.8317, 0.5541], ["N", 0.4969, 0.3341, 0.5535], ["N", 0.666, 0.6688, 0.5533], ["N", 0.833, 0.0035, 0.5537], ["N", 0.666, 0.1676, 0.5535], ["N", 0.8326, 0.4993, 0.5538], ["N", 0.9983, 0.8352, 0.5533], ["N", 0.0014, 0.3365, 0.5548], ["Ga", 0.1663, 0.666, 0.5148], ["Ga", 0.3331, 0.0001, 0.5139], ["Ga", 0.1663, 0.1676, 0.5144], ["Ga", 0.3321, 0.4998, 0.5148], ["Ga", 0.4985, 0.8323, 0.5144], ["Ga", 0.4996, 0.3335, 0.514], ["Ga", 0.6665, 0.6667, 0.5139], ["Ga", 0.8336, 0.0007, 0.5141], ["Ga", 0.6669, 0.1667, 0.514], ["Ga", 0.8341, 0.4998, 0.5142], ["Ga", 0.0001, 0.8339, 0.5139], ["Ga", 0.001, 0.3344, 0.5149], ["N", 0.0, 0.5, 0.5014], ["N", 0.1667, 0.8333, 0.5014], ["N", 0.0, 0.0, 0.5014], ["N", 0.1667, 0.3333, 0.5014], ["N", 0.3333, 0.6667, 0.5014], ["N", 0.3333, 0.1667, 0.5014], ["N", 0.5, 0.5, 0.5014], ["N", 0.6667, 0.8333, 0.5014], ["N", 0.5, 0.0, 0.5014], ["N", 0.6667, 0.3333, 0.5014], ["N", 0.8333, 0.6667, 0.5014], ["N", 0.8333, 0.1667, 0.5014], ["Ga", 0.0, 0.5, 0.4618], ["Ga", 0.1667, 0.8333, 0.4618], ["Ga", 0.0, 0.0, 0.4618], ["Ga", 0.1667, 0.3333, 0.4618], ["Ga", 0.3333, 0.6667, 0.4618], ["Ga", 0.3333, 0.1667, 0.4618], ["Ga", 0.5, 0.5, 0.4618], ["Ga", 0.6667, 0.8333, 0.4618], ["Ga", 0.5, 0.0, 0.4618], ["Ga", 0.6667, 0.3333, 0.4618], ["Ga", 0.8333, 0.6667, 0.4618], ["Ga", 0.8333, 0.1667, 0.4618], ["N", 0.1667, 0.6667, 0.4489], ["N", 0.3333, 1.0, 0.4489], ["N", 0.1667, 0.1667, 0.4489], ["N", 0.3333, 0.5, 0.4489], ["N", 0.5, 0.8333, 0.4489], ["N", 0.5, 0.3333, 0.4489], ["N", 0.6667, 0.6667, 0.4489], ["N", 0.8333, 1.0, 0.4489], ["N", 0.6667, 0.1667, 0.4489], ["N", 0.8333, 0.5, 0.4489], ["N", 0.0, 0.8333, 0.4489], ["N", 1.0, 0.3333, 0.4489], ["Ga", 0.1667, 0.6667, 0.4094], ["Ga", 0.3333, 1.0, 0.4094], ["Ga", 0.1667, 0.1667, 0.4094], ["Ga", 0.3333, 0.5, 0.4094], ["Ga", 0.5, 0.8333, 0.4094], ["Ga", 0.5, 0.3333, 0.4094], ["Ga", 0.6667, 0.6667, 0.4094], ["Ga", 0.8333, 1.0, 0.4094], ["Ga", 0.6667, 0.1667, 0.4094], ["Ga", 0.8333, 0.5, 0.4094], ["Ga", 0.0, 0.8333, 0.4094], ["Ga", 1.0, 0.3333, 0.4094], ["N", 0.0, 0.5, 0.3964], ["N", 0.1667, 0.8333, 0.3964], ["N", 0.0, 0.0, 0.3964], ["N", 0.1667, 0.3333, 0.3964], ["N", 0.3333, 0.6667, 0.3964], ["N", 0.3333, 0.1667, 0.3964], ["N", 0.5, 0.5, 0.3964], ["N", 0.6667, 0.8333, 0.3964], ["N", 0.5, 0.0, 0.3964], ["N", 0.6667, 0.3333, 0.3964], ["N", 0.8333, 0.6667, 0.3964], ["N", 0.8333, 0.1667, 0.3964], ["Ga", 0.0, 0.5, 0.3569], ["Ga", 0.1667, 0.8333, 0.3569], ["Ga", 0.0, 0.0, 0.3569], ["Ga", 0.1667, 0.3333, 0.3569], ["Ga", 0.3333, 0.6667, 0.3569], ["Ga", 0.3333, 0.1667, 0.3569], ["Ga", 0.5, 0.5, 0.3569], ["Ga", 0.6667, 0.8333, 0.3569], ["Ga", 0.5, 0.0, 0.3569], ["Ga", 0.6667, 0.3333, 0.3569], ["Ga", 0.8333, 0.6667, 0.3569], ["Ga", 0.8333, 0.1667, 0.3569], ["N", 0.1667, 0.6667, 0.344], ["N", 0.3333, 1.0, 0.344], ["N", 0.1667, 0.1667, 0.344], ["N", 0.3333, 0.5, 0.344], ["N", 0.5, 0.8333, 0.344], ["N", 0.5, 0.3333, 0.344], ["N", 0.6667, 0.6667, 0.344], ["N", 0.8333, 1.0, 0.344], ["N", 0.6667, 0.1667, 0.344], ["N", 0.8333, 0.5, 0.344], ["N", 0.0, 0.8333, 0.344], ["N", 1.0, 0.3333, 0.344], ["H", 0.3333, 1.0, 0.3234], ["H", 0.1667, 0.1667, 0.3234], ["H", 0.3333, 0.5, 0.3234], ["H", 0.5, 0.8333, 0.3234], ["H", 0.6667, 0.6667, 0.3234], ["H", 0.6667, 0.1667, 0.3234], ["H", 0.8333, 0.5, 0.3234], ["H", 0.0, 0.8333, 0.3234], ["H", 1.0, 0.3333, 0.3234], ["Ga", 0.9994, 0.4961, 0.0016], ["Ga", 0.165, 0.8319, 0.999], ["Ga", 0.0028, 0.0012, 0.0033], ["Ga", 0.1687, 0.3353, 0.0027], ["Ga", 0.3312, 0.6686, 0.0003], ["Ga", 0.3353, 0.1696, 0.9983], ["Ga", 0.5021, 0.5026, 0.0], ["Ga", 0.6683, 0.8366, 0.9986], ["Ga", 0.5012, 0.0034, 0.9998], ["Ga", 0.6685, 0.3336, 0.0001], ["Ga", 0.8318, 0.666, 0.9991], ["Ga", 0.8311, 0.1641, 0.001], ["N", 0.1651, 0.6662, 0.0131], ["N", 0.3313, 0.0007, 0.0117], ["N", 0.1713, 0.1692, 0.0139], ["N", 0.3365, 0.5046, 0.0132], ["N", 0.5002, 0.8344, 0.0121], ["N", 0.5018, 0.335, 0.0123], ["N", 0.6678, 0.6696, 0.0123], ["N", 0.8329, 0.9993, 0.0136], ["N", 0.667, 0.1681, 0.0134], ["N", 0.8335, 0.501, 0.0127], ["N", 0.9987, 0.83, 0.0131], ["N", 0.9985, 0.33, 0.014], ["Ga", 0.1668, 0.6671, 0.0525], ["Ga", 0.3329, 0.0002, 0.0517], ["Ga", 0.1682, 0.1671, 0.053], ["Ga", 0.3345, 0.5013, 0.0527], ["Ga", 0.5005, 0.8336, 0.052], ["Ga", 0.5, 0.3333, 0.0521], ["Ga", 0.6672, 0.6675, 0.052], ["Ga", 0.8326, 0.9996, 0.0528], ["Ga", 0.6666, 0.1669, 0.0526], ["Ga", 0.833, 0.5003, 0.0524], ["Ga", 0.9998, 0.8318, 0.0525], ["Ga", 0.9994, 0.3326, 0.0531], ["N", 0.0, 0.5, 0.0654], ["N", 0.1667, 0.8333, 0.0654], ["N", 0.0, 0.0, 0.0654], ["N", 0.1667, 0.3333, 0.0654], ["N", 0.3333, 0.6667, 0.0654], ["N", 0.3333, 0.1667, 0.0654], ["N", 0.5, 0.5, 0.0654], ["N", 0.6667, 0.8333, 0.0654], ["N", 0.5, 0.0, 0.0654], ["N", 0.6667, 0.3333, 0.0654], ["N", 0.8333, 0.6667, 0.0654], ["N", 0.8333, 0.1667, 0.0654], ["Ga", 0.0, 0.5, 0.1049], ["Ga", 0.1667, 0.8333, 0.1049], ["Ga", 0.0, 0.0, 0.1049], ["Ga", 0.1667, 0.3333, 0.1049], ["Ga", 0.3333, 0.6667, 0.1049], ["Ga", 0.3333, 0.1667, 0.1049], ["Ga", 0.5, 0.5, 0.1049], ["Ga", 0.6667, 0.8333, 0.1049], ["Ga", 0.5, 0.0, 0.1049], ["Ga", 0.6667, 0.3333, 0.1049], ["Ga", 0.8333, 0.6667, 0.1049], ["Ga", 0.8333, 0.1667, 0.1049], ["N", 0.1667, 0.6667, 0.1179], ["N", 0.3333, 1.0, 0.1179], ["N", 0.1667, 0.1667, 0.1179], ["N", 0.3333, 0.5, 0.1179], ["N", 0.5, 0.8333, 0.1179], ["N", 0.5, 0.3333, 0.1179], ["N", 0.6667, 0.6667, 0.1179], ["N", 0.8333, 1.0, 0.1179], ["N", 0.6667, 0.1667, 0.1179], ["N", 0.8333, 0.5, 0.1179], ["N", 0.0, 0.8333, 0.1179], ["N", 1.0, 0.3333, 0.1179], ["Ga", 0.1667, 0.6667, 0.1574], ["Ga", 0.3333, 1.0, 0.1574], ["Ga", 0.1667, 0.1667, 0.1574], ["Ga", 0.3333, 0.5, 0.1574], ["Ga", 0.5, 0.8333, 0.1574], ["Ga", 0.5, 0.3333, 0.1574], ["Ga", 0.6667, 0.6667, 0.1574], ["Ga", 0.8333, 1.0, 0.1574], ["Ga", 0.6667, 0.1667, 0.1574], ["Ga", 0.8333, 0.5, 0.1574], ["Ga", 0.0, 0.8333, 0.1574], ["Ga", 1.0, 0.3333, 0.1574], ["N", 0.0, 0.5, 0.1703], ["N", 0.1667, 0.8333, 0.1703], ["N", 0.0, 0.0, 0.1703], ["N", 0.1667, 0.3333, 0.1703], ["N", 0.3333, 0.6667, 0.1703], ["N", 0.3333, 0.1667, 0.1703], ["N", 0.5, 0.5, 0.1703], ["N", 0.6667, 0.8333, 0.1703], ["N", 0.5, 0.0, 0.1703], ["N", 0.6667, 0.3333, 0.1703], ["N", 0.8333, 0.6667, 0.1703], ["N", 0.8333, 0.1667, 0.1703], ["Ga", 0.0, 0.5, 0.2099], ["Ga", 0.1667, 0.8333, 0.2099], ["Ga", 0.0, 0.0, 0.2099], ["Ga", 0.1667, 0.3333, 0.2099], ["Ga", 0.3333, 0.6667, 0.2099], ["Ga", 0.3333, 0.1667, 0.2099], ["Ga", 0.5, 0.5, 0.2099], ["Ga", 0.6667, 0.8333, 0.2099], ["Ga", 0.5, 0.0, 0.2099], ["Ga", 0.6667, 0.3333, 0.2099], ["Ga", 0.8333, 0.6667, 0.2099], ["Ga", 0.8333, 0.1667, 0.2099], ["N", 0.1667, 0.6667, 0.2228], ["N", 0.3333, 1.0, 0.2228], ["N", 0.1667, 0.1667, 0.2228], ["N", 0.3333, 0.5, 0.2228], ["N", 0.5, 0.8333, 0.2228], ["N", 0.5, 0.3333, 0.2228], ["N", 0.6667, 0.6667, 0.2228], ["N", 0.8333, 1.0, 0.2228], ["N", 0.6667, 0.1667, 0.2228], ["N", 0.8333, 0.5, 0.2228], ["N", 0.0, 0.8333, 0.2228], ["N", 1.0, 0.3333, 0.2228], ["H", 0.3333, 1.0, 0.2434], ["H", 0.1667, 0.1667, 0.2434], ["H", 0.3333, 0.5, 0.2434], ["H", 0.5, 0.8333, 0.2434], ["H", 0.6667, 0.6667, 0.2434], ["H", 0.6667, 0.1667, 0.2434], ["H", 0.8333, 0.5, 0.2434], ["H", 0.0, 0.8333, 0.2434], ["H", 1.0, 0.3333, 0.2434], ["O", 0.8694, 0.1521, 0.7092], ["Zn", 0.8378, 0.4944, 0.9455], ["O", 0.8569, 0.9722, 0.8613], ["O", 0.1582, 0.3223, 0.607], ["Sr", 0.3939, 0.5344, 0.6466], ["Zn", 0.9967, 0.3114, 0.9488], ["Sr", 0.1589, 0.6919, 0.6393], ["O", 0.8331, 0.342, 0.7703], ["O", 0.3164, 0.6978, 0.7387], ["O", 0.617, 0.6884, 0.9054], ["Zn", 0.5942, 0.449, 0.7708], ["Zn", 0.1695, 0.733, 0.7217], ["O", 0.0107, 0.2268, 0.814], ["Zn", 0.3757, 0.265, 0.7398], ["O", 0.297, 0.4881, 0.8085], ["Zn", 0.583, 0.4748, 0.8409], ["Zn", 0.3799, 0.7341, 0.6939], ["Zn", 0.3243, 0.3331, 0.7985], ["Zn", 0.4987, 0.8526, 0.7412], ["Zn", 0.5117, 0.3425, 0.945], ["O", 0.4993, 0.0073, 0.6036], ["O", 0.9939, 0.7816, 0.6554], ["Zn", 0.9722, 0.4576, 0.8856], ["Zn", 0.8071, 0.6579, 0.6697], ["Zn", 0.1314, 0.6456, 0.9448], ["O", 0.7644, 0.474, 0.6575], ["O", 0.132, 0.1114, 0.6626], ["Zn", 0.3329, 0.2331, 0.8593], ["O", 0.624, 0.7991, 0.8071], ["O", 0.0106, 0.328, 0.6626], ["Zn", 0.0004, 0.8369, 0.9476], ["O", 0.8354, 0.665, 0.6027], ["O", 0.6739, 0.3344, 0.962], ["O", 0.6825, 0.8477, 0.961], ["O", 0.6688, 0.8436, 0.603], ["Zn", 0.4873, 0.9918, 0.6676], ["O", 0.1618, 0.8465, 0.6028], ["Zn", 0.3285, 0.0069, 0.6187], ["O", 0.535, 0.2725, 0.7543], ["O", 0.8268, 0.1546, 0.9632], ["O", 0.8657, 0.3932, 0.7052], ["Zn", 0.3528, 0.6556, 0.8919], ["Zn", 0.1026, 0.2249, 0.7379], ["Zn", 0.2373, 0.7602, 0.8361], ["Zn", 0.4782, 0.1908, 0.8198], ["O", 0.7625, 0.6285, 0.7731], ["Zn", 0.603, 0.6378, 0.7177], ["Zn", 0.5478, 0.9411, 0.7986], ["O", 0.9085, 0.8745, 0.9183], ["Zn", 0.3752, 0.0324, 0.7118], ["Zn", 0.2298, 0.4524, 0.8454], ["O", 0.5268, 0.2769, 0.8576], ["O", 0.4759, 0.9342, 0.7057], ["Zn", 0.3358, 0.5097, 0.9489], ["O", 0.441, 0.3471, 0.6533], ["O", 0.9858, 0.4926, 0.6067], ["O", 0.1104, 0.411, 0.7336], ["Zn", 0.435, 0.6752, 0.8201], ["Zn", 0.9962, 0.006, 0.8916], ["Zn", 0.6751, 0.6744, 0.616], ["O", 0.1755, 0.9141, 0.7141], ["Zn", 0.1248, 0.9504, 0.8266], ["Zn", 0.8545, 0.5448, 0.7174], ["O", 0.3272, 0.6664, 0.606], ["O", 0.3047, 0.9532, 0.6554], ["O", 0.2243, 0.2205, 0.7687], ["O", 0.3027, 0.4812, 0.9107], ["Zn", 0.9841, 0.1417, 0.6775], ["O", 0.1791, 0.6464, 0.6865], ["Zn", 0.6668, 0.1651, 0.9434], ["Zn", 0.4928, 0.3378, 0.6175], ["Sr", 0.6685, 0.9396, 0.8934], ["O", 0.3403, 0.1974, 0.9609], ["O", 0.8242, 0.6586, 0.9606], ["O", 0.0216, 0.1778, 0.924], ["O", 0.4314, 0.8304, 0.9074], ["O", 0.3239, 0.1672, 0.6036], ["Zn", 0.6669, 0.1723, 0.6197], ["Zn", 0.6613, 0.6808, 0.9429], ["O", 0.1484, 0.1602, 0.8746], ["O", 0.3194, 0.6592, 0.8544], ["O", 0.4562, 0.2155, 0.6992], ["O", 0.0186, 0.0058, 0.9664], ["Zn", 0.1448, 0.3114, 0.8965], ["Zn", 0.994, 0.8368, 0.6191], ["Zn", 0.0044, 0.3382, 0.6233], ["Zn", 0.6345, 0.1928, 0.7693], ["Zn", 0.1671, 0.1764, 0.9489], ["O", 0.0951, 0.7937, 0.8477], ["Zn", 0.1396, 0.9353, 0.6756], ["O", 0.3549, 0.7921, 0.8051], ["O", 0.6235, 0.0149, 0.7614], ["Zn", 0.3105, 0.2401, 0.6813], ["O", 0.2628, 0.2986, 0.7141], ["Zn", 0.4929, 0.8341, 0.6161], ["O", 0.655, 0.3293, 0.6031], ["O", 0.9544, 0.0584, 0.753], ["Zn", 0.6284, 0.7054, 0.7733], ["O", 0.5128, 0.016, 0.9629], ["O", 0.6038, 0.1316, 0.8091], ["O", 0.9885, 0.5598, 0.8081], ["O", 0.1746, 0.3463, 0.9654], ["O", 0.4006, 0.44, 0.8598], ["Sr", 0.8492, 0.3098, 0.8218], ["O", 0.83, 0.4542, 0.8636], ["O", 0.5042, 0.5122, 0.962], ["Zn", 0.1626, 0.164, 0.6238], ["O", 0.6028, 0.42, 0.9111], ["O", 0.9694, 0.9213, 0.8052], ["Zn", 0.5942, 0.3237, 0.6717], ["Zn", 0.0667, 0.453, 0.6952], ["Zn", 0.6624, 0.8453, 0.6646], ["O", 0.5169, 0.3827, 0.8066], ["O", 0.4399, 0.5982, 0.6958], ["O", 0.2796, 0.1334, 0.8242], ["O", 0.9946, 0.0014, 0.6044], ["Zn", 0.0371, 0.1085, 0.7892], ["O", 0.6406, 0.1728, 0.6579], ["Zn", 0.7772, 0.0182, 0.7391], ["O", 0.1458, 0.8103, 0.9616], ["O", 0.4853, 0.5296, 0.7514], ["O", 0.9909, 0.473, 0.9642], ["Zn", 0.3222, 0.5019, 0.728], ["O", 0.7568, 0.653, 0.8434], ["O", 0.8137, 0.0204, 0.6575], ["Sr", 0.8159, 0.6516, 0.8911], ["O", 0.3134, 0.6666, 0.9618], ["Zn", 0.6526, 0.2998, 0.8862], ["Zn", 0.8612, 0.0026, 0.9474], ["Sr", 0.9456, 0.8348, 0.7478], ["O", 0.706, 0.1832, 0.9059], ["O", 0.6635, 0.8129, 0.739], ["O", 0.8328, 0.1752, 0.6046], ["Zn", 0.4874, 0.4971, 0.8951], ["O", 0.6571, 0.6802, 0.654], ["O", 0.0054, 0.6402, 0.7448], ["Zn", 0.9006, 0.3105, 0.7374], ["Zn", 0.7996, 0.8358, 0.8277], ["Sr", 0.1722, 0.5686, 0.7774], ["O", 0.7851, 0.6629, 0.709], ["Zn", 0.8197, 0.4925, 0.6212], ["Zn", 0.9153, 0.6243, 0.8356], ["O", 0.4775, 0.8131, 0.6552], ["O", 0.9832, 0.5726, 0.9161], ["Zn", 0.0047, 0.1492, 0.8471], ["O", 0.0583, 0.3651, 0.8678], ["Zn", 0.8796, 0.5424, 0.7761], ["Zn", 0.834, 0.0094, 0.6197], ["O", 0.5082, 0.5096, 0.6029], ["Zn", 0.4336, 0.8494, 0.9441], ["Zn", 0.8031, 0.2312, 0.6801]]}, "structure_after_r2scan": {"lattice_angstrom": [[9.567, 5.524, 0.0], [-9.567, 5.524, 0.0], [0.0, 0.0, 49.505]], "sites_fractional": [["Ga", 0.0007, 0.4994, 0.5688], ["Ga", 0.1672, 0.8328, 0.5663], ["Ga", 0.001, 0.0001, 0.5665], ["Ga", 0.1682, 0.3322, 0.5692], ["Ga", 0.3299, 0.6627, 0.5688], ["Ga", 0.332, 0.1657, 0.5658], ["Ga", 0.4996, 0.5016, 0.5664], ["Ga", 0.6681, 0.8352, 0.5653], ["Ga", 0.5011, 0.0003, 0.5658], ["Ga", 0.6659, 0.3326, 0.5655], ["Ga", 0.8352, 0.6655, 0.5651], ["Ga", 0.8363, 0.1695, 0.5666], ["N", 0.1652, 0.6646, 0.5545], ["N", 0.3348, 0.0004, 0.5535], ["N", 0.1662, 0.1669, 0.554], ["N", 0.3313, 0.4983, 0.5545], ["N", 0.4981, 0.8312, 0.5541], ["N", 0.4992, 0.3334, 0.5536], ["N", 0.6682, 0.6677, 0.5534], ["N", 0.8356, 0.0026, 0.5537], ["N", 0.6686, 0.1667, 0.5536], ["N", 0.8349, 0.4981, 0.5538], ["N", 0.0007, 0.8343, 0.5534], ["N", 0.0035, 0.3352, 0.5547], ["Ga", 0.1665, 0.6659, 0.5149], ["Ga", 0.3334, 0.0001, 0.5142], ["Ga", 0.1666, 0.1675, 0.5145], ["Ga", 0.3324, 0.4997, 0.515], ["Ga", 0.4989, 0.8323, 0.5145], ["Ga", 0.4998, 0.3335, 0.5142], ["Ga", 0.6667, 0.6666, 0.5141], ["Ga", 0.834, 0.0007, 0.5142], ["Ga", 0.6671, 0.1666, 0.5142], ["Ga", 0.8344, 0.4997, 0.5143], ["Ga", 0.0004, 0.8339, 0.5141], ["Ga", 0.0013, 0.3343, 0.515], ["N", 0.0, 0.5, 0.5014], ["N", 0.1667, 0.8333, 0.5014], ["N", 0.0, 0.0, 0.5014], ["N", 0.1667, 0.3333, 0.5014], ["N", 0.3333, 0.6667, 0.5014], ["N", 0.3333, 0.1667, 0.5014], ["N", 0.5, 0.5, 0.5014], ["N", 0.6667, 0.8333, 0.5014], ["N", 0.5, 0.0, 0.5014], ["N", 0.6667, 0.3333, 0.5014], ["N", 0.8333, 0.6667, 0.5014], ["N", 0.8333, 0.1667, 0.5014], ["Ga", 0.0, 0.5, 0.4618], ["Ga", 0.1667, 0.8333, 0.4618], ["Ga", 0.0, 0.0, 0.4618], ["Ga", 0.1667, 0.3333, 0.4618], ["Ga", 0.3333, 0.6667, 0.4618], ["Ga", 0.3333, 0.1667, 0.4618], ["Ga", 0.5, 0.5, 0.4618], ["Ga", 0.6667, 0.8333, 0.4618], ["Ga", 0.5, 0.0, 0.4618], ["Ga", 0.6667, 0.3333, 0.4618], ["Ga", 0.8333, 0.6667, 0.4618], ["Ga", 0.8333, 0.1667, 0.4618], ["N", 0.1667, 0.6667, 0.4489], ["N", 0.3333, 1.0, 0.4489], ["N", 0.1667, 0.1667, 0.4489], ["N", 0.3333, 0.5, 0.4489], ["N", 0.5, 0.8333, 0.4489], ["N", 0.5, 0.3333, 0.4489], ["N", 0.6667, 0.6667, 0.4489], ["N", 0.8333, 1.0, 0.4489], ["N", 0.6667, 0.1667, 0.4489], ["N", 0.8333, 0.5, 0.4489], ["N", 0.0, 0.8333, 0.4489], ["N", 1.0, 0.3333, 0.4489], ["Ga", 0.1667, 0.6667, 0.4094], ["Ga", 0.3333, 1.0, 0.4094], ["Ga", 0.1667, 0.1667, 0.4094], ["Ga", 0.3333, 0.5, 0.4094], ["Ga", 0.5, 0.8333, 0.4094], ["Ga", 0.5, 0.3333, 0.4094], ["Ga", 0.6667, 0.6667, 0.4094], ["Ga", 0.8333, 1.0, 0.4094], ["Ga", 0.6667, 0.1667, 0.4094], ["Ga", 0.8333, 0.5, 0.4094], ["Ga", 0.0, 0.8333, 0.4094], ["Ga", 1.0, 0.3333, 0.4094], ["N", 0.0, 0.5, 0.3964], ["N", 0.1667, 0.8333, 0.3964], ["N", 0.0, 0.0, 0.3964], ["N", 0.1667, 0.3333, 0.3964], ["N", 0.3333, 0.6667, 0.3964], ["N", 0.3333, 0.1667, 0.3964], ["N", 0.5, 0.5, 0.3964], ["N", 0.6667, 0.8333, 0.3964], ["N", 0.5, 0.0, 0.3964], ["N", 0.6667, 0.3333, 0.3964], ["N", 0.8333, 0.6667, 0.3964], ["N", 0.8333, 0.1667, 0.3964], ["Ga", 0.0, 0.5, 0.3569], ["Ga", 0.1667, 0.8333, 0.3569], ["Ga", 0.0, 0.0, 0.3569], ["Ga", 0.1667, 0.3333, 0.3569], ["Ga", 0.3333, 0.6667, 0.3569], ["Ga", 0.3333, 0.1667, 0.3569], ["Ga", 0.5, 0.5, 0.3569], ["Ga", 0.6667, 0.8333, 0.3569], ["Ga", 0.5, 0.0, 0.3569], ["Ga", 0.6667, 0.3333, 0.3569], ["Ga", 0.8333, 0.6667, 0.3569], ["Ga", 0.8333, 0.1667, 0.3569], ["N", 0.1667, 0.6667, 0.344], ["N", 0.3333, 1.0, 0.344], ["N", 0.1667, 0.1667, 0.344], ["N", 0.3333, 0.5, 0.344], ["N", 0.5, 0.8333, 0.344], ["N", 0.5, 0.3333, 0.344], ["N", 0.6667, 0.6667, 0.344], ["N", 0.8333, 1.0, 0.344], ["N", 0.6667, 0.1667, 0.344], ["N", 0.8333, 0.5, 0.344], ["N", 0.0, 0.8333, 0.344], ["N", 1.0, 0.3333, 0.344], ["H", 0.3333, 1.0, 0.3234], ["H", 0.1667, 0.1667, 0.3234], ["H", 0.3333, 0.5, 0.3234], ["H", 0.5, 0.8333, 0.3234], ["H", 0.6667, 0.6667, 0.3234], ["H", 0.6667, 0.1667, 0.3234], ["H", 0.8333, 0.5, 0.3234], ["H", 0.0, 0.8333, 0.3234], ["H", 1.0, 0.3333, 0.3234], ["Ga", 0.999, 0.4955, 0.0007], ["Ga", 0.1636, 0.8319, 0.9989], ["Ga", 0.0013, 0.001, 0.0028], ["Ga", 0.167, 0.3341, 0.0025], ["Ga", 0.3295, 0.667, 0.0001], ["Ga", 0.3336, 0.1686, 0.9979], ["Ga", 0.5005, 0.5011, 0.9999], ["Ga", 0.6639, 0.8331, 0.9994], ["Ga", 0.4999, 0.0029, 0.9996], ["Ga", 0.6686, 0.3328, 0.9998], ["Ga", 0.8305, 0.6655, 0.9989], ["Ga", 0.8298, 0.1626, 0.0003], ["N", 0.1638, 0.6655, 0.0129], ["N", 0.3305, 0.0006, 0.0118], ["N", 0.17, 0.1683, 0.0138], ["N", 0.3351, 0.5032, 0.0132], ["N", 0.4976, 0.8333, 0.0125], ["N", 0.5012, 0.3337, 0.0122], ["N", 0.6664, 0.6678, 0.0125], ["N", 0.8305, 0.9975, 0.0134], ["N", 0.6668, 0.1675, 0.0133], ["N", 0.8336, 0.5009, 0.0125], ["N", 0.9972, 0.8302, 0.0131], ["N", 0.9968, 0.329, 0.0138], ["Ga", 0.1665, 0.6669, 0.0523], ["Ga", 0.3328, 0.0004, 0.0516], ["Ga", 0.1681, 0.167, 0.0528], ["Ga", 0.3344, 0.5012, 0.0525], ["Ga", 0.4998, 0.8335, 0.052], ["Ga", 0.4999, 0.3331, 0.0518], ["Ga", 0.667, 0.6672, 0.052], ["Ga", 0.8323, 0.9995, 0.0526], ["Ga", 0.6666, 0.1669, 0.0524], ["Ga", 0.8332, 0.5004, 0.0521], ["Ga", 0.9996, 0.8319, 0.0523], ["Ga", 0.9991, 0.3326, 0.0528], ["N", 0.0, 0.5, 0.0654], ["N", 0.1667, 0.8333, 0.0654], ["N", 0.0, 0.0, 0.0654], ["N", 0.1667, 0.3333, 0.0654], ["N", 0.3333, 0.6667, 0.0654], ["N", 0.3333, 0.1667, 0.0654], ["N", 0.5, 0.5, 0.0654], ["N", 0.6667, 0.8333, 0.0654], ["N", 0.5, 0.0, 0.0654], ["N", 0.6667, 0.3333, 0.0654], ["N", 0.8333, 0.6667, 0.0654], ["N", 0.8333, 0.1667, 0.0654], ["Ga", 0.0, 0.5, 0.1049], ["Ga", 0.1667, 0.8333, 0.1049], ["Ga", 0.0, 0.0, 0.1049], ["Ga", 0.1667, 0.3333, 0.1049], ["Ga", 0.3333, 0.6667, 0.1049], ["Ga", 0.3333, 0.1667, 0.1049], ["Ga", 0.5, 0.5, 0.1049], ["Ga", 0.6667, 0.8333, 0.1049], ["Ga", 0.5, 0.0, 0.1049], ["Ga", 0.6667, 0.3333, 0.1049], ["Ga", 0.8333, 0.6667, 0.1049], ["Ga", 0.8333, 0.1667, 0.1049], ["N", 0.1667, 0.6667, 0.1179], ["N", 0.3333, 1.0, 0.1179], ["N", 0.1667, 0.1667, 0.1179], ["N", 0.3333, 0.5, 0.1179], ["N", 0.5, 0.8333, 0.1179], ["N", 0.5, 0.3333, 0.1179], ["N", 0.6667, 0.6667, 0.1179], ["N", 0.8333, 1.0, 0.1179], ["N", 0.6667, 0.1667, 0.1179], ["N", 0.8333, 0.5, 0.1179], ["N", 0.0, 0.8333, 0.1179], ["N", 1.0, 0.3333, 0.1179], ["Ga", 0.1667, 0.6667, 0.1574], ["Ga", 0.3333, 1.0, 0.1574], ["Ga", 0.1667, 0.1667, 0.1574], ["Ga", 0.3333, 0.5, 0.1574], ["Ga", 0.5, 0.8333, 0.1574], ["Ga", 0.5, 0.3333, 0.1574], ["Ga", 0.6667, 0.6667, 0.1574], ["Ga", 0.8333, 1.0, 0.1574], ["Ga", 0.6667, 0.1667, 0.1574], ["Ga", 0.8333, 0.5, 0.1574], ["Ga", 0.0, 0.8333, 0.1574], ["Ga", 1.0, 0.3333, 0.1574], ["N", 0.0, 0.5, 0.1703], ["N", 0.1667, 0.8333, 0.1703], ["N", 0.0, 0.0, 0.1703], ["N", 0.1667, 0.3333, 0.1703], ["N", 0.3333, 0.6667, 0.1703], ["N", 0.3333, 0.1667, 0.1703], ["N", 0.5, 0.5, 0.1703], ["N", 0.6667, 0.8333, 0.1703], ["N", 0.5, 0.0, 0.1703], ["N", 0.6667, 0.3333, 0.1703], ["N", 0.8333, 0.6667, 0.1703], ["N", 0.8333, 0.1667, 0.1703], ["Ga", 0.0, 0.5, 0.2099], ["Ga", 0.1667, 0.8333, 0.2099], ["Ga", 0.0, 0.0, 0.2099], ["Ga", 0.1667, 0.3333, 0.2099], ["Ga", 0.3333, 0.6667, 0.2099], ["Ga", 0.3333, 0.1667, 0.2099], ["Ga", 0.5, 0.5, 0.2099], ["Ga", 0.6667, 0.8333, 0.2099], ["Ga", 0.5, 0.0, 0.2099], ["Ga", 0.6667, 0.3333, 0.2099], ["Ga", 0.8333, 0.6667, 0.2099], ["Ga", 0.8333, 0.1667, 0.2099], ["N", 0.1667, 0.6667, 0.2228], ["N", 0.3333, 1.0, 0.2228], ["N", 0.1667, 0.1667, 0.2228], ["N", 0.3333, 0.5, 0.2228], ["N", 0.5, 0.8333, 0.2228], ["N", 0.5, 0.3333, 0.2228], ["N", 0.6667, 0.6667, 0.2228], ["N", 0.8333, 1.0, 0.2228], ["N", 0.6667, 0.1667, 0.2228], ["N", 0.8333, 0.5, 0.2228], ["N", 0.0, 0.8333, 0.2228], ["N", 1.0, 0.3333, 0.2228], ["H", 0.3333, 1.0, 0.2434], ["H", 0.1667, 0.1667, 0.2434], ["H", 0.3333, 0.5, 0.2434], ["H", 0.5, 0.8333, 0.2434], ["H", 0.6667, 0.6667, 0.2434], ["H", 0.6667, 0.1667, 0.2434], ["H", 0.8333, 0.5, 0.2434], ["H", 0.0, 0.8333, 0.2434], ["H", 1.0, 0.3333, 0.2434], ["O", 0.8934, 0.1459, 0.7112], ["Zn", 0.8413, 0.4987, 0.9453], ["O", 0.8352, 0.9751, 0.8628], ["O", 0.1603, 0.3171, 0.6067], ["Sr", 0.4061, 0.5321, 0.649], ["Zn", 0.9942, 0.3092, 0.9477], ["Sr", 0.1671, 0.6872, 0.6396], ["O", 0.8592, 0.3438, 0.7721], ["O", 0.3365, 0.7087, 0.7382], ["O", 0.601, 0.6665, 0.9042], ["Zn", 0.6249, 0.4529, 0.7714], ["Zn", 0.179, 0.7253, 0.7209], ["O", 0.0728, 0.2522, 0.8182], ["Zn", 0.4011, 0.2563, 0.7391], ["O", 0.3209, 0.5147, 0.807], ["Zn", 0.5839, 0.4699, 0.841], ["Zn", 0.3933, 0.7302, 0.6955], ["Zn", 0.3715, 0.3919, 0.7899], ["Zn", 0.5233, 0.8608, 0.7408], ["Zn", 0.5123, 0.3404, 0.9455], ["O", 0.5057, 0.0051, 0.6038], ["O", 0.0029, 0.7772, 0.6555], ["Zn", 0.0033, 0.4946, 0.8857], ["Zn", 0.8162, 0.6526, 0.67], ["Zn", 0.1436, 0.655, 0.9446], ["O", 0.7749, 0.4687, 0.658], ["O", 0.1433, 0.1065, 0.6625], ["Zn", 0.328, 0.2182, 0.8584], ["O", 0.6408, 0.8068, 0.8069], ["O", 0.0213, 0.32, 0.6628], ["Zn", 0.9963, 0.8378, 0.9474], ["O", 0.8408, 0.6625, 0.6028], ["O", 0.6767, 0.334, 0.9619], ["O", 0.6612, 0.8366, 0.9613], ["O", 0.6746, 0.8419, 0.6031], ["Zn", 0.4999, 0.9855, 0.6668], ["O", 0.1675, 0.8455, 0.603], ["Zn", 0.335, 0.0052, 0.619], ["O", 0.5706, 0.2822, 0.7533], ["O", 0.8255, 0.1501, 0.9626], ["O", 0.8788, 0.382, 0.7061], ["Zn", 0.4138, 0.661, 0.8944], ["Zn", 0.1225, 0.2224, 0.7392], ["Zn", 0.2629, 0.7626, 0.8418], ["Zn", 0.4955, 0.1929, 0.8205], ["O", 0.7861, 0.6374, 0.7733], ["Zn", 0.62, 0.6391, 0.7191], ["Zn", 0.5613, 0.9465, 0.7993], ["O", 0.8948, 0.8742, 0.9197], ["Zn", 0.3858, 0.0205, 0.7108], ["Zn", 0.2274, 0.4232, 0.8402], ["O", 0.5332, 0.2794, 0.8584], ["O", 0.4975, 0.935, 0.705], ["Zn", 0.3303, 0.5027, 0.9484], ["O", 0.4539, 0.344, 0.6542], ["O", 0.9906, 0.4891, 0.6067], ["O", 0.1317, 0.4113, 0.7339], ["Zn", 0.4565, 0.6904, 0.8227], ["Zn", 0.9678, 0.0229, 0.8944], ["Zn", 0.681, 0.673, 0.6163], ["O", 0.1857, 0.908, 0.7134], ["Zn", 0.1395, 0.9306, 0.8322], ["Zn", 0.8612, 0.5307, 0.7178], ["O", 0.3313, 0.6661, 0.6057], ["O", 0.3162, 0.949, 0.6554], ["O", 0.258, 0.2293, 0.7688], ["O", 0.3116, 0.4683, 0.9105], ["Zn", 0.9978, 0.136, 0.6785], ["O", 0.1932, 0.6379, 0.6862], ["Zn", 0.662, 0.1608, 0.9429], ["Zn", 0.4985, 0.3357, 0.618], ["Sr", 0.6131, 0.9686, 0.8786], ["O", 0.3362, 0.1959, 0.9606], ["O", 0.819, 0.6583, 0.9606], ["O", 0.0268, 0.1871, 0.9221], ["O", 0.4422, 0.8287, 0.9102], ["O", 0.3292, 0.1655, 0.6037], ["Zn", 0.6736, 0.1715, 0.6203], ["Zn", 0.654, 0.6744, 0.9417], ["O", 0.142, 0.1488, 0.8746], ["O", 0.3899, 0.7106, 0.8576], ["O", 0.4668, 0.2069, 0.6999], ["O", 0.0103, 0.0072, 0.9659], ["Zn", 0.1496, 0.3165, 0.8927], ["Zn", 0.9994, 0.8343, 0.6196], ["Zn", 0.0092, 0.335, 0.6239], ["Zn", 0.6602, 0.1992, 0.772], ["Zn", 0.1623, 0.1751, 0.9479], ["O", 0.1024, 0.7708, 0.852], ["Zn", 0.1504, 0.9312, 0.6752], ["O", 0.3685, 0.8072, 0.8072], ["O", 0.644, 0.0193, 0.7624], ["Zn", 0.3217, 0.2333, 0.6818], ["O", 0.2815, 0.2944, 0.7149], ["Zn", 0.4985, 0.8303, 0.6166], ["O", 0.6598, 0.3266, 0.6032], ["O", 0.9825, 0.0571, 0.7572], ["Zn", 0.6491, 0.7103, 0.7746], ["O", 0.5131, 0.0118, 0.9632], ["O", 0.632, 0.1384, 0.8121], ["O", 0.0025, 0.563, 0.8089], ["O", 0.1698, 0.3425, 0.9654], ["O", 0.3956, 0.4262, 0.8582], ["Sr", 0.8888, 0.3188, 0.8247], ["O", 0.8411, 0.4574, 0.8647], ["O", 0.5016, 0.5085, 0.9622], ["Zn", 0.1676, 0.1614, 0.624], ["O", 0.6108, 0.4173, 0.9122], ["O", 0.991, 0.952, 0.8166], ["Zn", 0.606, 0.3171, 0.6725], ["Zn", 0.0804, 0.4448, 0.6955], ["Zn", 0.6718, 0.8414, 0.6661], ["O", 0.5297, 0.3818, 0.806], ["O", 0.4578, 0.597, 0.6976], ["O", 0.2969, 0.1033, 0.8264], ["O", 0.9981, 0.9982, 0.6047], ["Zn", 0.0919, 0.1231, 0.7919], ["O", 0.6544, 0.1684, 0.6586], ["Zn", 0.8052, 0.0218, 0.7434], ["O", 0.1383, 0.8096, 0.9621], ["O", 0.4979, 0.5298, 0.755], ["O", 0.9938, 0.4741, 0.9633], ["Zn", 0.3381, 0.4958, 0.7292], ["O", 0.7609, 0.6483, 0.8432], ["O", 0.8234, 0.017, 0.6586], ["Sr", 0.8184, 0.6614, 0.8911], ["O", 0.3168, 0.665, 0.9619], ["Zn", 0.6689, 0.3127, 0.8862], ["Zn", 0.8456, 0.9916, 0.9467], ["Sr", 0.958, 0.8309, 0.7437], ["O", 0.6981, 0.1785, 0.9055], ["O", 0.6861, 0.8157, 0.7397], ["O", 0.8375, 0.1721, 0.6047], ["Zn", 0.4823, 0.4658, 0.8941], ["O", 0.6686, 0.6783, 0.6543], ["O", 0.017, 0.6358, 0.7442], ["Zn", 0.9247, 0.3128, 0.7392], ["Zn", 0.7977, 0.8322, 0.8309], ["Sr", 0.1985, 0.6006, 0.7786], ["O", 0.795, 0.6522, 0.7093], ["Zn", 0.8251, 0.4897, 0.6215], ["Zn", 0.9199, 0.6161, 0.8368], ["O", 0.4865, 0.8044, 0.6554], ["O", 0.9909, 0.5911, 0.9167], ["Zn", 0.0067, 0.1034, 0.8432], ["O", 0.0831, 0.4031, 0.8669], ["Zn", 0.8988, 0.5439, 0.7768], ["Zn", 0.8387, 0.0077, 0.6206], ["O", 0.5135, 0.5078, 0.6034], ["Zn", 0.4827, 0.8434, 0.9465], ["Zn", 0.8129, 0.2172, 0.682]]}, "definitions": "The barrier for holes is the channel's valence edge less the insulator's, and that for electrons is the insulator's conduction edge less the channel's. By our own rule, the glass's valence edge passes over one filled level for every 20 anions, which in oxides usually puts it 0.2 to 0.7 eV under the highest, and with nitrogen can put it further. Its conduction edge passes over up to as many empty levels that are spread over fewer than ten atoms.", "run_times": ["r²SCAN and HSE06 on the channel's crystal (4 atoms): 11 s on 16 vCPUs (Intel Xeon).", "melt, quench and vibrations of the glass with PET-MAD, 6 runs (136 atoms): 1,407 to 2,092 s each on 4 vCPUs (AMD EPYC, Intel Xeon).", "r²SCAN relaxation of the glass in the DFT code, 6 runs (136 atoms): 354 to 804 s each on 16 vCPUs (Intel Xeon).", "levels of the glass in the DFT code, once with HSE06 and twice with dielectric-dependent PBE0, 6 runs (136 atoms): 603 to 1,411 s each on 16 vCPUs (Intel Xeon).", "melt and quench of the insulator on the channel with PET-MAD, 10 runs (319 atoms): 986 to 1,556 s each on 16 vCPUs (AMD EPYC, Intel Xeon).", "r²SCAN relaxation of the stack in the DFT code, 10 runs (409 atoms): 447 to 1,388 s each on 16 vCPUs (Intel Xeon)."]}